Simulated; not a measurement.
{"formula": "NaCr(SO4)2", "space_group": "P-3", "property": "relaxed structure and formation energy", "method": {"name": "r²SCAN+U (U = 1 eV on Cr)", "program": "dft", "known_error": "On oxides and halides with a U in our tests, it missed measured formation enthalpies by 0.03 eV per atom and volumes by 1% on average. Its competing phases and elements may have used any of our builds. Put on one zero, their energies agreed within 0.13 meV per atom in nine of ten, but about one magnetic run in fifty ended in another state."}, "notes": ["A learned potential took the relaxation's first steps, and DFT finished it. No distortion of lower symmetry was looked for, except any that an order of spins or orbitals brings, so the crystal may be unstable against one.", "The hull is built from a list of measured and predicted phases of these elements, in the same method. Most of those were relaxed by a learned potential and then loosely by DFT, which in a few left the potential's cell as it was.", "The energies of the metals with a U, and of O₂, F₂ and Cl₂, each have a shift that is fitted to measured formation enthalpies.", "A label such as O1 counts that element's sites, in the structure's order.", "The formation energy is relative to bcc Na, Cr's fitted energy, orthorhombic S₈ and O₂'s fitted energy.", "In our tests on oxides, the gap in r²SCAN with a U missed measured ones by 0.5 eV on average, and was about as often too wide as too narrow.", "r²SCAN+U can choose the wrong magnetic order, or give one to a crystal that really has none."], "caution": "Some of these results are doubtful; see the notes after them.", "values": {"formation_energy_eV_per_atom": -1.865, "energy_above_hull_meV_per_atom": 23, "band_gap_eV": 3.47, "gap_is_direct": false, "least_direct_gap_eV": 3.52, "density_g_per_cm3": 3.08, "volume_Å3_per_atom": 11.99, "magnetic_order": "ferromagnetic", "kind_of_order_is_decided_in_this_method": false, "net_moment_μB_per_formula_unit": 3.0, "dimensions_of_bonding": 3, "is_polar": false, "nearest_neighbours_Å": {"S–O": 1.45, "Cr–O": 1.97, "Na–O": 2.79}, "neighbours": {"Na": "12 O (6 at 2.79 and 6 at 2.95 Å) [distorted NaO₁₂ cuboctahedron]", "Cr": "6 O at 1.97 Å [CrO₆ octahedron, angles 87 to 93°]", "S": "4 O (1 at 1.45 and 3 at 1.49 Å)", "O1": "1 S at 1.45 Å and 3 Na at 2.79 Å", "O2": "1 S at 1.49 Å, 1 Cr at 1.97 Å (S–O–Cr 137°) and 1 Na at 2.95 Å"}, "shortest_distances_of_other_pairs_Å": {"Na–Cr": 3.71}, "lowest_mixture_of_other_formulas": [{"formula": "Na3Cr(SO4)3", "space_group": "R-3", "share_of_atoms": 0.528, "formation_energy_eV_per_atom": -1.956, "structure_is_by_analogy": true}, {"formula": "Cr2(SO4)3", "space_group": "R-3", "share_of_atoms": 0.472, "formation_energy_eV_per_atom": -1.794}], "energy_above_that_mixture_meV_per_atom": 14}, "structure": {"cell": {"a": 4.733, "c": 7.417}, "sites": [["Na", "1a", 0, 0, 0], ["Cr", "1b", 0, 0, 0.5], ["S", "2d", "1/3", "2/3", 0.27], ["O", "2d", "1/3", "2/3", 0.0751], ["O", "6g", 0.0564, 0.3545, 0.3379]], "relaxed_in": "r²SCAN+U (U = 1 eV on Cr)", "before_relaxation": {"source": "a calculated one from the Alexandria database", "space_group": "P-3", "cell": {"a": 4.812, "c": 7.699}, "sites": [["Na", "1a", 0, 0, 0], ["Cr", "1b", 0, 0, 0.5], ["S", "2d", "1/3", "2/3", 0.2753], ["O", "2d", "1/3", "2/3", 0.0861], ["O", "6g", 0.0612, 0.3558, 0.3407]]}}, "notes_on_the_results": {"notes": ["Through its 12 O, Na shares faces with 2 Cr, and edges with 6 Na and 6 S. Through its 6 O, Cr shares faces with 2 Na, and corners with 6 S. Through its 4 O, S shares edges with 3 Na, and corners with 3 Cr.", "The crystal lies 23 meV per atom above another structure of this formula, one from the Materials Project in space group C2/m. That structure has a formation energy of −1.888 eV per atom and 12.1 Å³ per atom, and is listed with 12 atoms in its primitive cell. On its own mesh of k-points, that structure's gap is 2.9 eV in r²SCAN+U (a full calculation may find another magnetic order, and a gap that differs by about 1 eV).", "The magnetic order is undecided, since the lowest states are too close to rank with confidence.", "Occupations of the d shells' natural orbitals, out of 1 for each spin, with U = 1 eV on Cr: Cr, majority 0.98 × 3, 0.28 × 2 and minority 0.22 × 2, 0.10, 0.07 × 2.", "The band gap is indirect, from a point near k = (0.67, −0.33, 0.42) to a point near k = (0.17, 0.06, 0.37). Both edges of the gap belong to the majority spin. The least direct gap within one spin lies at a point near k = (0.49, −0.38, 0.29). Here k is in the reciprocal axes of the conventional cell."]}, "run_times": {"relaxation_and_ground_state": ["The learned potential PET-OMat, first guess at the structure, which DFT may not use (12 atoms): 10 s on 4 vCPUs (Intel Xeon).", "r²SCAN+U single point, 6 runs: from 7 s (12 atoms, 75 k-points, light settings) to 14 s (24 atoms, 36 k-points, spin-polarised, light settings) on 4 vCPUs (Intel Xeon), summing to 65 s.", "r²SCAN+U single point, 3 runs (36 k-points, spin-polarised, light settings): from 8 s (24 atoms) to 28 s (48 atoms) on 16 vCPUs (Intel Xeon), summing to 45 s.", "r²SCAN+U relaxation, 5 runs (spin-polarised): from 12 s (12 atoms, 75 k-points, 10 steps) to 2.2 min (48 atoms, 128 k-points, 2 steps) on 16 vCPUs (Intel Xeon), summing to 3.1 min.", "r²SCAN+U single point with band energies, 2 runs (12 atoms, 8×8×8 k-mesh, spin-polarised): 18 s (bands at 91 k-points) and 23 s (bands at 37 k-points) on 16 vCPUs (Intel Xeon).", "Together these used 78 vCPU-minutes."]}}